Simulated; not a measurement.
{"formula": "GaMo4S8", "space_group": "F-43m", "property": "orbital make-up of the electronic states", "method": {"name": "r²SCAN, with Löwdin's projections of the states", "program": "our DFT code", "known_error": "In our tests on 61 crystals, our DFT code and VASP agreed within 0.05 eV on a centre and 1 point on a share nine times in ten, but another choice of orbitals often changes a share by 10 to 60% of itself, and typically moves a centre by 0.1 eV, or by 0.3 for an early metal's d and 0.7 for a metal's p."}, "notes": ["Our DFT code projects the states on free atoms' orbitals, made orthogonal by Löwdin's method, and our own script averages over energy, so counts and shares are approximate.", "A shell's centre is the mean energy of the middle 80% of its filled states, over all its element's atoms, and its marks are the means around their 10% and 90% points. Its count includes its share of the bonds, so a formally empty shell has one too.", "Energies are from the valence-band top, and states are counted down to −17 eV. A shell may have gaps between its marks, so its centre is a mean and needn't be a level. Weight in a distant band can pull a mark far out, and the centre too.", "The shares of the highest filled and the lowest empty state are means over any states that are degenerate with them. Those within 0.3 eV can differ, since a flatter band nearby can outweigh that state.", "The rest of the states lies in shells that aren't named, such as most elements' outer s, or in no orbital, as between the atoms. Most metals' empty p shells aren't projected on, so their neighbours' counts and shares take in part of that weight.", "The remaining notes are on the crystal's structure and ground state.", "r²SCAN can choose the wrong magnetic order, or give one to a crystal that really has none."], "caution": "The crystal's structure or ground state is in some doubt; see the notes after the results.", "values": {"filled_shells": {"Ga 4s": {"electrons_per_atom": 1.0, "centre_eV": -8.5, "lower_mark_eV": -14.3, "upper_mark_eV": -4.2}, "Ga 4p": {"electrons_per_atom": 1.7, "centre_eV": null, "lower_mark_eV": null, "upper_mark_eV": -2.1}, "Mo 4d": {"electrons_per_atom": 5.1, "centre_eV": -2.88, "lower_mark_eV": null, "upper_mark_eV": -0.2}, "S 3p": {"electrons_per_atom": 4.4, "centre_eV": -3.73, "lower_mark_eV": -5.9, "upper_mark_eV": -1.7}}, "shares_within_0.3_eV_of_the_valence_band_top_percent": {"Mo 4d": 79, "S 3p": 16, "Ga 4p": 1, "the rest": 5}, "shares_within_0.3_eV_of_the_conduction_band_bottom_percent": {"Mo 4d": 81, "S 3p": 14, "Ga 4p": 1, "the rest": 5}, "shares_of_the_highest_filled_state_percent": {"Mo 4d": 79, "S 3p": 19, "the rest": 2}, "shares_of_the_lowest_empty_state_percent": {"Mo 4d": 79, "S 3p": 11, "Ga 4p": 4, "the rest": 6}, "other_spins_edge_below_the_valence_band_top_eV": 0.09, "other_spins_edge_above_the_conduction_band_bottom_eV": 1.03, "top_and_bottom_have_opposite_spins": false}, "structure": {"cell": {"a": 9.791}, "sites": [["Ga", "4a", 0, 0, 0], ["Mo", "16e", 0.3984, 0.3984, 0.3984], ["S", "16e", 0.135, 0.135, 0.135], ["S", "16e", 0.6331, 0.6331, 0.6331]], "relaxed_in": "r²SCAN", "starting_structure": "a measured one from the Crystallography Open Database"}, "ground_state": {"method": "r²SCAN", "program": "our DFT code", "energy_above_hull_meV_per_atom": 0, "magnetic_order": "ferromagnetic", "kind_of_order_is_decided_in_this_method": false}, "notes_on_the_results": {"notes": ["Part of Ga 4p lies far down, among the s bands, which pull its lower mark down to −13.7 eV, and can pull its centre too, which comes out at −7.23 eV, so neither is given as a value.", "Part of Mo 4d lies far down, among the s bands, which pull its lower mark down to −7.7 eV, so that isn't given as a value.", "The remaining notes are on the crystal's structure and ground state.", "The magnetic order is undecided, since the lowest states are too close to rank with confidence.", "A distortion to a lower symmetry strains the crystal by up to 1.2% and shifts atoms by up to 0.05 Å, which is averaged out in the structure that is given.", "In r²SCAN, a gap as narrow as this crystal's is often half the real one, or less."]}, "run_times": {"this_property": ["Our DFT code, r²SCAN single point with density of states (13 atoms, 5×5×5 k-mesh, 10×10×10 k-mesh for the density of states, spin-polarised): 60 s on 16 vCPUs (AMD EPYC)."]}}